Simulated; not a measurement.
{"film": "Ir", "face": "Ir(100)", "precursor": "Ir(MeCp)(cod)", "co_reactants": ["CH3OH"], "abbreviations": {"MeCpH": "1-methylcyclopentadiene, C6H8", "MeCp": "methylcyclopentadienyl, C6H7", "cod": "1,5-cyclooctadiene, C8H12"}, "about": "A calculated cycle of thermal atomic layer deposition (ALD), in growth on one face of the film itself, so it says nothing of nucleation on another material. Its values are calculated, and use a measurement only where they say so. The precursor and the process may never have been tried, and volatility wasn't calculated. * marks an adsorbed species, (g) a gas and (s) a solid. Formulas show which atoms are joined, and no multiple bonds.", "caveat": "In rev-vdW-DF2's tests of this slab with Cl, CO and an adatom, a finer k-mesh than the energies' moved an energy of adsorption by up to 0.009 eV (0.5%), a wider cell (where the site was the same) by 0.02 eV (0.9%), and more held layers by 0.06 eV (3.3%), where the percentages are of those energies' mean size. This face is as it was cut. A real clean Ir(100) takes on a denser, nearly hexagonal top layer, which many adsorbates undo, and which wasn't calculated.", "series": ["Thermal ALD on Ir(100) with CH3OH, in which the metal's precursor changes", "Thermal ALD on Ir(100) from Ir(MeCp)(cod), in which the co-reactant changes", "Thermal ALD from Ir(MeCp)(cod) and CH3OH, in which the film or its face changes"], "conditions": "Ir(MeCp)(cod) at 10 Pa for 2 s, then CH3OH at 100 Pa for 10 s, each followed by 5 s in vacuum.", "method": {"slab": "The slab was cut from the crystal at rev-vdW-DF2's lattice (a = 3.859 Å), and is 7.7 Å thick, with its lowest 60% of atoms held. In rev-vdW-DF2 its surface energy is 22% above that of the lowest face that was tried, (111).", "dft": "Plane-wave PAW DFT in our DFT code. Each adsorbed fragment and each step was calculated alone on a slab about 11 to 14 Å wide. Learned potentials proposed poses and paths, and rev-vdW-DF2 gave the structures and the adsorbates' harmonic vibrations. r²SCAN+rVV10, optB88-vdW and RPBE are single points on those. optB88-vdW is close kin to rev-vdW-DF2, so their agreement shows little. RPBE has no dispersion, and can leave a molecule unbound on those structures, which acts as a false barrier to its landing, so its kinetics means little for bulky precursors.", "network": "The steps were listed by rule: the loss of each ligand, the scissions of small fragments, chosen transfers of H and of ligands, and the ways to volatile products. A step outside that list may be faster. A metal complex or silane that any of our cycles doses is taken only in the pose in which it lands, even where a step makes it on the face. Some have a form that is lower by 0.2 to about 2 eV, so such a step can be far too slow. A larger ligand breaks down only by the one or two routes that a rough search with the learned potential PET-MAD found easiest, and takes H in one order. That choice matters: for one Ru precursor, adding other cycles' carbon fragments cut the growth 7 to 600 times, and the precursor's own deposition thousands of times.", "rates": "Harmonic transition-state theory, on the adsorbates' own modes less a saddle's lowest, with those under 50 cm⁻¹ raised to that, and ideal gases with their full entropy. There's no tunnelling, and equivalent paths count once. Diffusion and a molecule's landing in its adsorbed state are assumed to have no barrier. An atom joins or leaves a solid, with no barrier, as a bare adatom. On a flat face a lone one usually lies well above the solid, so the last ligand may leave more easily at a real step or island. A metal atom can also do so with one of the face's O, as at a kink, and in a further run with one halogen. Either can give etching, which may or may not be real. Where DFT's layers of a compound film's own elements, or of Al or Zn, gather into islands, atoms also pass straight between those and the solids, which can speed etching as well as growth, though a step's values are a lone adatom's. Other atoms first have to leave theirs.", "simulation": "Our own mean-field rate equations, with 15 sites a nm² and nothing fitted to measurements, ran from the clean face for up to 100 cycles. Residues can go on building up for thousands, so even a growth that isn't marked as still changing may later fall, or stop. By-products never return, one with a metal, Si or B but no C or H leaves no faster than its vapour pressure in that functional allows (where it isn't also a reactant, and the calculated solids and 100 Pa of O2 can make it up; RPBE's is often many powers of ten above the others', and can give false etching), and the face keeps its structure. In a cycle, residues stay on top and block the face, and a solid that their chemical potentials favour is only noted. The precursor was also run by itself, on the steps that all its cycles on this face share, and once more with its metal's carbides, nitrides, oxides and phosphides free to grow and one atomic layer of the film within reach. Any carbon of its own can also become graphite, with no barrier, in a third such run, and in no other. In those three its own O, and its N except on a nitride, are crowded as its other fragments are. No other solid has a surface of its own, so the model can miss the growth of an oxide that ends a real window. The cycles ended sooner only where they repeated exactly, or were very slow to integrate. Any others are marked as still changing if their deposit varied by over 5% plus 0.005 atoms a nm² in the last 30, unless they swing. A swing's mean can depend on the time steps. Bare foreign adatoms that are under 1e-20 a site name no solid, unless the face also holds islands of them, or bare carbon chains.", "crowding": "A fragment's binding weakens as in DFT's layers of it, or of one with the same two or more atoms other than H, and steeply beyond the densest, which a small cell can make too sharp for a large ligand. Any other, and NH3, is raised by the layer's spreading pressure times its van der Waals footprint, and if it's volatile by at most its binding. Any attraction in DFT's layers is left out, unless single atoms gather into islands. A gas with a calculated vapour pressure counts as volatile above 1e-4 Pa, a sharp switch that can itself start or stop the growth. Only this cycle's own layers lend their curves, so another cycle on this face may crowd the same fragment differently. A molecule that may lie on top of the layer takes almost no room, so one that evaporates slowly can pile up past a layer. A metal complex's saddle is raised as its reactants are, and any other by the mean of its two sides. There are no hydrogen bonds between unlike species, so NH3 and H2O are hindered too much. In 5678 of our rev-vdW-DF2 calculations of a fragment or a saddle in a layer of another, made after this rule was chosen, the mean rise was 0.52 eV, and 0.80 eV by this rule, whose mean error was 0.50 eV (77% of the rises' mean size). 40% of those layers were of O, CO, Cl or F, and 75% on pure metals. A full layer can jam, since a step's products need their whole size in it, which can give a false lack of growth. Growth can be very sensitive to those sizes: making one residue 7% smaller cut one cycle's a hundredfold, and giving fragments that differ only in H their own sizes, in place of one, moved some onsets by over 200 K, in several functionals alike. The model also assumes that H crowds only H, that bare metal atoms crowd only each other, that a co-reactant's own O, N, halogen, Si, B, Al or Zn species crowd only each other (but for O beside a halide or oxide precursor), and that all the rest crowd each other. In DFT's layers those groups do crowd each other. The assumption stands in for a real layer's defects and for reactions on top of it, so the groups' amounts can add up to more than a real face holds. One further run has a single group. Where a layer was calculated in two cells, and its lone fragment binds more strongly in the wider one than in the narrower, that gain is left out, as is any smaller repulsion."}, "checks_against_measurements": ["This model missed our pass mark against published processes (70% of each outcome right, and temperatures within 50 K, better than guessing their median and 75% in order). So did an earlier version, whose cases guided its changes. It ran at its own doses, on flat faces, and is fitted to no case, but wasn't built blind to any. Growth counted, self-limited or not, at any temperature that the paper tried, unless one foreign solid stayed favoured. The figures are rev-vdW-DF2's. Its new cases are too few for a pass. Of 6 processes that grew the metal, it grew it in 3, but all of those are just old cases with one more dose. In 6 that grew an oxide or a nitride, it grew no metal, but nothing else either. For 7 precursors, its temperatures of decomposition were a mean 219 K from the published ones (42% of the absolute temperature; +162 K with its sign), or 120 K (23%; +40 K) if their carbon can become graphite, against 85 K for guessing their median. Many of the published ones are only upper bounds, and one is disputed. On the old cases, which are no test of the changes, it grew the metal in 19 of the 24 that did (RPBE in 4, and rev-vdW-DF2 in 2 if every adsorbate crowds every other), and wrongly in 3 of the 11 that didn't. It was off by 78 K (16%; +58 K) in 18 lowest reported temperatures of growth, against 47 K for guessing, and by 267 K (50%; +255 K) in 8 of decomposition, or 126 K (24%; +37 K) with graphite, against 86 K. Temperatures outside 50 to 650 °C count as those ends, and without graphite 9 of the 15 precursors didn't decompose below 650 °C. Most of the processes that grew the metal burn the ligands of Ru, Rh or Ir, and none confirms the model's growth from a chloride, or of a silicide or an aluminide.", "The model also missed our pass mark on published processes for Co, Cu, Ni, Pt, W and four nitrides, with no silicide or aluminide among them. They were listed beforehand, but the model was then changed after runs on closely related cycles, and a few weren't calculated. In rev-vdW-DF2 it grew the metal in 13 of 15 that did (7 if every adsorbate crowds every other, and 4 in RPBE), though two of those were only a Cu precursor's own decomposition. The count stayed at 13 until more of nitrogen's steps were added, which made it 14, but that came after these results had been seen, so the gain is no test. It grew the metal in just 2 of 12 more that had been set aside as poorer tests. It grew a conducting nitride in 2 of 10 that did, and only from 450 °C. Of 28 that gave an oxide, another nitride or nothing, it wrongly grew the conductor in 11 (4 with that crowding), and nothing in 14. With O₂ or O₃ as the only co-reactant, all 12 processes of Co, Cu, Ni and W really gave oxides, but it gave the metal in 7. It was off by a mean 122 K (23% of the absolute temperature; +89 K with its sign) in 11 lowest reported temperatures of growth, most of all on the nitrides, against 79 K for guessing their median. In 11 temperatures of decomposition, many only bounds and none on Cu or Ni, it was off by 264 K (51%; +264 K), or 135 K (26%; +84 K) with graphite, against 66 K. Those figures count as 650 °C the 2 that didn't grow below that, and the 7 that didn't decompose (1 with graphite).", "Against the tabulated enthalpies of 26 whole reactions of 12 precursors (halides, carbonyls and RuO₄), for each molecule of precursor, the mean absolute error was 1.57 eV (47% of the mean size) in rev-vdW-DF2, 1.59 (47%) in r²SCAN+rVV10, 1.94 (57%) in optB88-vdW and 1.76 (52%) in RPBE. Every one was too far uphill in every method, so the methods' spread doesn't show this error. VASP repeated three of them in all but RPBE, and was a further 0.05 to 0.36 eV uphill (2% to 13% of the error). In rev-vdW-DF2, 93 differences between them of over 0.3 eV (5.1 on average) were 15% off, and 95% had the right sign. So rev-vdW-DF2 missed our pass mark (0.5 eV and 15%). For 3 that burn two precursors' ligands, the mean absolute error was 5.53 eV (8.9% of the mean size) in rev-vdW-DF2, 4.46 (7.1%) in r²SCAN+rVV10, 5.67 (9.1%) in optB88-vdW and 4.88 (7.8%) in RPBE. So rev-vdW-DF2 missed our pass mark (the same).", "Against 15 barriers of small molecules on Ru, Rh, Ir and NiAl, derived from measurements (three are those of functionals that match molecular beams, one of them RPBE), the mean absolute error was 0.41 eV (46% of the mean size) in rev-vdW-DF2, 0.50 (55%) in r²SCAN+rVV10, 0.35 (39%) in optB88-vdW and 0.16 (18%) in RPBE. On average rev-vdW-DF2 put the 7 from the gas 0.56 eV (77%) too low, the 5 splittings on the surface 0.29 eV (31%) too low and the 3 recombinations 0.28 eV (22%) too high. In rev-vdW-DF2, 29 differences between them of over 0.2 eV (0.87 on average) were 58% off, and 86% had the right sign. So rev-vdW-DF2 missed our pass mark (0.2 eV and 25%, with differences under 50% off and 85% right in sign). RPBE met it. Trends between faces are barely tested. No measured case had a halogen, a precursor or a large ligand, or was on Mo or a silicide.", "Against 9 binding energies of H, O and small molecules on Ru, Rh and Ir, derived from measurements, the mean absolute error was 0.33 eV (29% of the mean size) in rev-vdW-DF2, 0.49 (43%) in r²SCAN+rVV10, 0.33 (29%) in optB88-vdW and 0.29 (25%) in RPBE. In rev-vdW-DF2, all of them were too strong. RPBE's error is mostly that of NH₃ and two alkanes, which it binds too weakly or not at all. In rev-vdW-DF2, 7 differences between them of over 0.2 eV (0.61 on average) were 25% off, and 100% had the right sign. So rev-vdW-DF2 missed our pass mark (0.2 eV and 25%, with differences under 50% off and 85% right in sign). Trends between faces are barely tested. No measured case had a halogen, a precursor or a large ligand, or was on Mo or a compound."], "this_network": {"fragments": 98, "steps": {"with a saddle": 125, "with no saddle on their lowest proposed path": 2, "with an estimated top": 5, "dropped, since a fragment of theirs falls apart by itself": 1, "left out for want of a value": 1}, "layers": 12, "left_out": ["C2H5* → CH3* + CH2*"]}, "how_steps_are_given": "Each functional's list is the reaction energy and the barrier (electronic, in eV), and log10 of the rate constant per second at 200, 300 and 400 °C. All are for the bare face, and count from reactants that lie apart, so crowding changes them. A rate is the constant times each reactant's coverage, and a landing's is for one site at its dose's pressure. The bonds and the prefactor are rev-vdW-DF2's, and the prefactor goes with the electronic barrier at 300 °C. The lists of fastest steps rank only scissions, chosen transfers and desorption, and not additions or most other reverse steps, which may be faster.", "cycle": {"simulation": "rev-vdW-DF2's at 400 °C", "outcome": "no growth of Ir, with solid C favoured", "route": "A closed route for one unit of film, which doesn't run at any useful rate. It's pieced together from the commonest steps in any of that simulation's cycles, with a preference for taking up a co-reactant and for ordinary by-products.", "net": {"reaction": "Ir(MeCp)(cod)(g) + 9/2 CH3OH(g) → Ir(s) + 7 C2H4(g) + 9/2 HCHO(g)", "electronic energy, and free energy at 200, 300 and 400 °C with each gas at 1 bar, in eV": {"rev-vdW-DF2": [6.93, 1.19, 0.17, -0.85], "r²SCAN+rVV10": [7.71, 1.97, 0.95, -0.06], "optB88-vdW": [6.44, 0.69, -0.33, -1.34], "RPBE": [4.99, -0.75, -1.77, -2.78]}, "agreement": "The functionals disagree on the sign at 300 °C, where they differ by up to 2.72 eV, or 338% of its mean size.", "by_other_methods": {"about": "Enthalpy at 298 K, partly from measurement. The gases and the solid's free atoms are in each method, in Gaussians, with rev-vdW-DF2's vibrations. The atoms condense by their elements' measured enthalpies of sublimation (CRC Handbook, 2000), and a compound forms from its elements in rev-vdW-DF2. It has no spin–orbit coupling, whose lowering of a heavy atom would put deposition further downhill. No rate or simulation uses it. Against the tabulated enthalpies of 12 reductions of gaseous halides and oxides by H₂, the mean absolute error was 0.46 eV (20% of the mean size) in ωB97M-V, 0.55 (23%) in ωB97M(2) and 0.35 (15%) in CCSD(T). So ωB97M-V missed our pass mark (0.5 eV and 15%). On the 26 reactions by which the slabs' methods were checked, the mean absolute error was 0.72 eV (21% of the mean size) in ωB97M-V, 0.85 (25%) in ωB97M(2) and 0.32 (9.4%) in CCSD(T). On the 3 that burn ligands, the mean absolute error was 1.68 eV (2.7% of the mean size) in ωB97M-V, 1.68 (2.7%) in ωB97M(2) and 0.32 (2.1%) in CCSD(T) (on the 1 that gave a value). No scored case had Rh or Ir.", "enthalpy_at_25_°C_eV": {"CCSD(T)": 6.41, "ωB97M-V": 6.42, "ωB97M(2)": 7.31}}}, "doses": [{"dose": "Ir(MeCp)(cod)", "sum": "Ir(MeCp)(cod)(g) + 17/2 CHCCHC* → Ir(s) + 7 C2H4(g) + 8 CCHCC* + 2 C*", "steps": [{"step": "Ir(MeCp)(cod)(g) → Ir(MeCp)(cod)*", "rev-vdW-DF2": [-1.7, 0.0, 3.6, 3.6, 3.5], "r²SCAN+rVV10": [-2.11, 0.0, 3.6, 3.6, 3.5], "optB88-vdW": [-1.71, 0.0, 3.6, 3.6, 3.5], "RPBE": [0.1, 0.1, -2.6, -2.3, -2.1]}, {"step": "Ir(MeCp)(cod)* → Ir(cod)* + (MeCp)*", "note": "Its top isn't a converged saddle, but is held where a learned potential's was.", "rev-vdW-DF2": [-4.06, 0.15, 11.5, 11.7, 11.8], "r²SCAN+rVV10": [-4.36, 0.11, 11.9, 12.0, 12.1], "optB88-vdW": [-4.0, 0.19, 11.0, 11.3, 11.5], "RPBE": [-3.33, 0.23, 10.6, 11.0, 11.2], "log10_prefactor": 13.0}, {"step": "Ir(cod)* → Ir(cyclo[CCH2CH2CHCHCH2CH2CH])* + H*", "rev-vdW-DF2": [-0.24, 0.55, 8.3, 9.1, 9.6], "r²SCAN+rVV10": [-0.46, 0.46, 9.3, 9.9, 10.3], "optB88-vdW": [-0.04, 0.7, 6.7, 7.7, 8.4], "RPBE": [0.33, 0.92, 4.4, 5.8, 6.8], "bonds_at_the_saddle": "C–H 1.43 Å", "log10_prefactor": 13.9}, {"step": "Ir(cyclo[CCH2CH2CHCHCH2CH2CH])* → Ir* + cyclo[CCH2CH2CHCHCH2CH2CH]*", "note": "In DFT further bonds parted beyond its top.", "rev-vdW-DF2": [0.47, 2.0, 3.9, 5.3], "r²SCAN+rVV10": [0.46, 1.11, 2.6, 4.5, 5.7], "optB88-vdW": [0.44, 1.26, 1.0, 3.1, 4.6], "RPBE": [0.76, 1.67, -3.3, -0.5, 1.6], "bonds_at_the_saddle": "Ir–C 2.31 Å", "log10_prefactor": 14.2}, {"step": "cyclo[CCH2CH2CHCHCH2CH2CH]* → cyclo[CCCH2CH2CHCHCH2CH2]* + H*", "rev-vdW-DF2": [-0.8, 0.12, 12.7, 12.8, 12.8], "r²SCAN+rVV10": [-0.87, 0.08, 13.0, 13.0, 13.1], "optB88-vdW": [-0.7, 0.16, 12.2, 12.4, 12.5], "RPBE": [-0.66, 0.16, 12.2, 12.3, 12.5], "bonds_at_the_saddle": "C–H 1.45 Å", "log10_prefactor": 13.8}, {"step": "cyclo[CCCH2CH2CHCHCH2CH2]* → cyclo[CCCH2CH2CCHCH2CH2]* + H*", "rev-vdW-DF2": [-0.44, 0.19, 11.9, 12.1, 12.3], "r²SCAN+rVV10": [-0.63, 0.16, 12.3, 12.4, 12.5], "optB88-vdW": [-0.42, 0.26, 11.2, 11.6, 11.8], "RPBE": [-0.45, 0.26, 11.2, 11.5, 11.8], "bonds_at_the_saddle": "C–H 1.53 Å", "log10_prefactor": 13.8}, {"step": "cyclo[CCCH2CH2CCHCH2CH2]* → cyclo[CCCH2CH2CCCH2CH2]* + H*", "rev-vdW-DF2": [-0.57, 0.11, 12.9, 12.9, 12.9], "r²SCAN+rVV10": [-0.53, 0.2, 11.9, 12.1, 12.2], "optB88-vdW": [-0.5, 0.18, 12.1, 12.2, 12.4], "RPBE": [-0.44, 0.22, 11.7, 11.9, 12.1], "bonds_at_the_saddle": "C–H 1.46 Å", "log10_prefactor": 13.9}, {"step": "cyclo[CCCH2CH2CCCH2CH2]* → cyclo[CCCH2CH2CCCH2CH]* + H*", "rev-vdW-DF2": [-0.18, 0.83, 6.0, 7.3, 8.2], "r²SCAN+rVV10": [-0.3, 0.66, 7.8, 8.8, 9.4], "optB88-vdW": [-0.1, 0.91, 5.2, 6.6, 7.6], "RPBE": [-0.09, 0.88, 5.4, 6.8, 7.8], "bonds_at_the_saddle": "C–H 1.55 Å", "log10_prefactor": 14.6}, {"step": "cyclo[CCCH2CH2CCCH2CH]* → cyclo[CCCH2CH2CCCHCH]* + H*", "rev-vdW-DF2": [-0.14, 1.13, 3.8, 5.6, 6.9], "r²SCAN+rVV10": [-0.26, 1.06, 4.6, 6.3, 7.5], "optB88-vdW": [-0.09, 3.3, 5.2, 6.6], "RPBE": [-0.09, 1.17, 3.4, 5.3, 6.6], "bonds_at_the_saddle": "C–H 1.55 Å", "log10_prefactor": 15.6}, {"step": "cyclo[CCCH2CH2CCCHCH]* → cyclo[CCCH2CHCCCHCH]* + H*", "rev-vdW-DF2": [-0.08, 0.92, 4.6, 6.1, 7.1], "r²SCAN+rVV10": [-0.2, 0.89, 4.9, 6.3, 7.3], "optB88-vdW": [0.0, 1.01, 3.6, 5.3, 6.4], "RPBE": [0.04, 1.05, 3.3, 5.0, 6.2], "bonds_at_the_saddle": "C–H 1.35 Å", "log10_prefactor": 14.2}, {"step": "cyclo[CCCH2CHCCCHCH]* → CCH2CHCCCHCHC*", "rev-vdW-DF2": [-0.76, 1.25, 1.0, 3.2, 4.8], "r²SCAN+rVV10": [-0.9, 1.35, -0.1, 2.3, 4.0], "optB88-vdW": [-0.79, 1.19, 1.7, 3.8, 5.3], "RPBE": [-0.77, 1.22, 1.3, 3.5, 5.1], "bonds_at_the_saddle": "C–C 2.02 Å", "log10_prefactor": 14.2}, {"step": "CCH2CHCCCHCHC* → CCHCHCCCHCHC* + H*", "rev-vdW-DF2": [-0.18, 0.79, 6.2, 7.4, 8.3], "r²SCAN+rVV10": [-0.28, 0.78, 6.3, 7.5, 8.4], "optB88-vdW": [-0.1, 0.87, 5.3, 6.7, 7.7], "RPBE": [-0.06, 0.89, 5.1, 6.5, 7.5], "bonds_at_the_saddle": "C–H 1.47 Å", "log10_prefactor": 14.4}, {"step": "CCHCHCCCHCHC* → CHCHCCCHCHC* + C*", "rev-vdW-DF2": [-0.45, 1.45, -1.2, 1.4, 3.2], "r²SCAN+rVV10": [-0.53, 1.59, -2.7, 0.2, 2.2], "optB88-vdW": [-0.36, 1.48, -1.5, 1.2, 3.0], "RPBE": [-0.43, 1.39, -0.5, 2.0, 3.7], "bonds_at_the_saddle": "C–C 2.02 Å", "log10_prefactor": 14.2}, {"step": "(MeCp)* → cyclo[C(CH2)CHCHCHCH]* + H*", "rev-vdW-DF2": [-0.45, 0.55, 7.6, 8.5, 9.1], "r²SCAN+rVV10": [-0.57, 0.52, 8.0, 8.8, 9.3], "optB88-vdW": [-0.39, 0.62, 6.8, 7.8, 8.5], "RPBE": [-0.3, 0.67, 6.3, 7.4, 8.2], "bonds_at_the_saddle": "C–H 1.31 Å", "log10_prefactor": 13.3}, {"step": "cyclo[C(CH2)CHCHCHCH]* → cyclo[C(CH)CHCHCHCH]* + H*", "rev-vdW-DF2": [0.1, 0.78, 6.2, 7.4, 8.2], "r²SCAN+rVV10": [0.04, 0.77, 6.3, 7.4, 8.3], "optB88-vdW": [0.23, 0.91, 4.8, 6.2, 7.2], "RPBE": [0.24, 0.91, 4.8, 6.2, 7.2], "bonds_at_the_saddle": "C–H 1.53 Å", "log10_prefactor": 14.2}, {"step": "cyclo[C(CH)CHCHCHCH]* → CHCHCHCHCCH*", "rev-vdW-DF2": [-0.37, 0.8, 5.0, 6.4, 7.4], "r²SCAN+rVV10": [-0.49, 0.8, 5.0, 6.5, 7.5], "optB88-vdW": [-0.37, 0.82, 4.7, 6.2, 7.3], "RPBE": [-0.37, 0.81, 4.9, 6.3, 7.4], "bonds_at_the_saddle": "C–C 1.97 Å", "log10_prefactor": 13.5}, {"step": "CHCHCCCHCHC* → CCHCHCC* + C2H2*", "rev-vdW-DF2": [-0.05, 1.35, -0.7, 1.7, 3.4], "r²SCAN+rVV10": [-0.14, 1.39, -1.1, 1.4, 3.2], "optB88-vdW": [-0.06, 1.36, -0.9, 1.6, 3.3], "RPBE": [-0.1, 1.36, -0.9, 1.6, 3.3], "bonds_at_the_saddle": "C–C 2.02 Å", "log10_prefactor": 13.6}, {"step": "CHCHCHCHCCH* → CHCHCCHCCH* + H*", "rev-vdW-DF2": [-0.09, 0.67, 7.7, 8.7, 9.4], "r²SCAN+rVV10": [-0.19, 0.64, 8.1, 9.0, 9.7], "optB88-vdW": [-0.01, 0.78, 6.6, 7.8, 8.7], "RPBE": [-0.01, 0.75, 6.9, 8.0, 8.8], "bonds_at_the_saddle": "C–H 1.39 Å", "log10_prefactor": 14.6}, {"step": "CHCHCCHCCH* → CHCHCCHCC* + H*", "rev-vdW-DF2": [0.18, 0.94, 4.5, 6.1, 7.2], "r²SCAN+rVV10": [0.07, 0.92, 4.7, 6.2, 7.3], "optB88-vdW": [0.25, 1.0, 3.9, 5.5, 6.7], "RPBE": [0.23, 0.98, 4.1, 5.7, 6.9], "bonds_at_the_saddle": "C–H 1.48 Å", "log10_prefactor": 14.3}, {"step": "CHCHCCHCC* → CCHCC* + C2H2*", "rev-vdW-DF2": [0.06, 1.3, -0.1, 2.2, 3.9], "r²SCAN+rVV10": [0.03, 1.33, -0.4, 2.0, 3.6], "optB88-vdW": [0.06, 1.31, -0.2, 2.1, 3.8], "RPBE": [0.02, 1.31, -0.2, 2.1, 3.8], "bonds_at_the_saddle": "C–C 2.07 Å", "log10_prefactor": 13.6}, {"step": "CCHCHCC* → CCHCHC* + C*", "rev-vdW-DF2": [-0.43, 1.38, -0.4, 2.0, 3.8], "r²SCAN+rVV10": [-0.5, 1.5, -1.7, 1.0, 2.9], "optB88-vdW": [-0.3, 1.49, -1.6, 1.1, 3.0], "RPBE": [-0.45, 1.35, -0.1, 2.3, 4.0], "bonds_at_the_saddle": "C–C 1.87 Å", "log10_prefactor": 14.2}, {"step": "CCHCHC* → 2 CHC*", "rev-vdW-DF2": [-0.29, 1.3, 0.1, 2.4, 4.0], "r²SCAN+rVV10": [-0.35, 1.35, -0.5, 1.9, 3.6], "optB88-vdW": [-0.3, 1.29, 0.2, 2.5, 4.1], "RPBE": [-0.27, 1.37, -0.6, 1.8, 3.5], "bonds_at_the_saddle": "C–C 2.00 Å", "log10_prefactor": 13.9}, {"step": "CHCCHC* → CCHCC* + H*", "times": "17/2", "rev-vdW-DF2": [0.35, 1.05, 3.3, 5.0, 6.3], "r²SCAN+rVV10": [0.25, 1.02, 3.5, 5.3, 6.5], "optB88-vdW": [0.39, 1.09, 2.9, 4.7, 6.0], "RPBE": [0.42, 1.11, 2.6, 4.5, 5.8], "bonds_at_the_saddle": "C–H 1.51 Å", "log10_prefactor": 14.2}, {"step": "CCHCC* → CHC* + C2*", "times": "3/2", "rev-vdW-DF2": [0.15, 1.47, -1.6, 1.1, 2.9], "r²SCAN+rVV10": [0.13, 1.5, -1.9, 0.8, 2.7], "optB88-vdW": [0.12, 1.43, -1.3, 1.3, 3.2], "RPBE": [0.13, 1.49, -1.8, 0.9, 2.8], "bonds_at_the_saddle": "C–C 2.11 Å", "log10_prefactor": 13.9}, {"step": "C2* + H* → CHC*", "times": "3/2", "rev-vdW-DF2": [-0.73, 0.61, 6.5, 7.7, 8.5], "r²SCAN+rVV10": [-0.7, 0.67, 5.8, 7.1, 8.0], "optB88-vdW": [-0.73, 0.62, 6.4, 7.6, 8.4], "RPBE": [-0.8, 0.6, 6.6, 7.7, 8.5], "bonds_at_the_saddle": "C–H 1.58 Å", "log10_prefactor": 13.0}, {"step": "CHC* + H* → C2H2*", "times": "5", "rev-vdW-DF2": [-0.21, 0.73, 5.1, 6.5, 7.4], "r²SCAN+rVV10": [-0.11, 0.81, 4.2, 5.8, 6.8], "optB88-vdW": [-0.27, 0.73, 5.1, 6.5, 7.4], "RPBE": [-0.26, 0.72, 5.2, 6.6, 7.5], "bonds_at_the_saddle": "C–H 1.47 Å", "log10_prefactor": 12.9}, {"step": "C2H2* + H* → CH2CH*", "times": "7", "rev-vdW-DF2": [0.76, 1.03, 2.0, 4.0, 5.3], "r²SCAN+rVV10": [0.83, 1.05, 1.8, 3.8, 5.2], "optB88-vdW": [0.77, 1.04, 2.0, 3.9, 5.3], "RPBE": [0.74, 1.0, 2.4, 4.3, 5.6], "bonds_at_the_saddle": "C–H 1.44 Å", "log10_prefactor": 13.1}, {"step": "CH2CH* + H* → C2H4*", "times": "7", "rev-vdW-DF2": [0.41, 0.69, 5.0, 6.4, 7.4], "r²SCAN+rVV10": [0.57, 0.75, 4.4, 5.9, 6.9], "optB88-vdW": [0.24, 0.69, 5.1, 6.5, 7.4], "RPBE": [0.2, 0.67, 5.2, 6.6, 7.5], "bonds_at_the_saddle": "C–H 1.47 Å", "log10_prefactor": 12.5}, {"step": "C2H4* → C2H4(g)", "times": "7", "rev-vdW-DF2": [1.68, 1.68, -0.7, 2.3, 4.4], "r²SCAN+rVV10": [1.92, 1.92, -3.2, 0.2, 2.6], "optB88-vdW": [1.63, 1.63, -0.1, 2.8, 4.8], "RPBE": [0.92, 0.92, 7.4, 9.0, 10.1], "log10_prefactor": 17.1}, {"step": "Ir* → Ir(s)", "reaction_energy_eV": {"rev-vdW-DF2": -0.85, "r²SCAN+rVV10": -0.91, "optB88-vdW": -0.74, "RPBE": -0.7}}]}, {"dose": "CH3OH", "sum": "8 CCHCC* + 9/2 CH3OH(g) + 2 C* → 17/2 CHCCHC* + 9/2 HCHO(g)", "steps": [{"step": "CH3OH(g) → CH3OH*", "times": "9/2", "rev-vdW-DF2": [-0.76, 0.0, 5.2, 5.1, 5.1], "r²SCAN+rVV10": [-0.93, 0.0, 5.2, 5.1, 5.1], "optB88-vdW": [-0.78, 0.0, 5.2, 5.1, 5.1], "RPBE": [-0.13, 0.0, 2.6, 2.6, 2.7]}, {"step": "CH3OH* → CH3O* + H*", "times": "9/2", "rev-vdW-DF2": [-0.47, 0.49, 9.1, 9.7, 10.1], "r²SCAN+rVV10": [-0.6, 0.49, 9.1, 9.7, 10.1], "optB88-vdW": [-0.45, 0.54, 8.5, 9.2, 9.7], "RPBE": [-0.26, 0.68, 7.1, 8.1, 8.7], "bonds_at_the_saddle": "O–H 1.28 Å", "log10_prefactor": 14.0}, {"step": "CH3O* → HCHO* + H*", "times": "9/2", "rev-vdW-DF2": [-0.38, 0.59, 8.1, 8.9, 9.5], "r²SCAN+rVV10": [-0.54, 0.61, 7.9, 8.8, 9.4], "optB88-vdW": [-0.21, 0.69, 7.1, 8.1, 8.8], "RPBE": [-0.15, 0.61, 7.9, 8.8, 9.4], "bonds_at_the_saddle": "C–H 1.44 Å", "log10_prefactor": 14.1}, {"step": "HCHO* → HCHO(g)", "times": "9/2", "rev-vdW-DF2": [1.48, 1.48, 1.8, 4.5, 6.4], "r²SCAN+rVV10": [1.83, 1.83, -1.9, 1.5, 3.8], "optB88-vdW": [1.37, 1.37, 3.0, 5.6, 7.3], "RPBE": [0.61, 0.61, 11.1, 12.2, 13.0], "log10_prefactor": 17.6}, {"step": "2 C* → C2*", "rev-vdW-DF2": [1.23, 2.39, -12.5, -8.1, -4.9], "r²SCAN+rVV10": [1.4, 2.52, -14.0, -9.3, -5.9], "optB88-vdW": [1.07, 2.22, -10.7, -6.5, -3.6], "RPBE": [1.23, 2.37, -12.3, -7.9, -4.8], "bonds_at_the_saddle": "C–C 2.08 Å", "log10_prefactor": 12.9}, {"step": "C2* + H* → CHC*", "times": "1/2", "values": "as above"}, {"step": "CHC* + C2* → CCHCC*", "times": "1/2", "rev-vdW-DF2": [-0.15, 1.32, -1.1, 1.3, 3.0], "r²SCAN+rVV10": [-0.13, 1.36, -1.7, 0.9, 2.7], "optB88-vdW": [-0.12, 1.32, -1.2, 1.3, 3.0], "RPBE": [-0.13, 1.35, -1.6, 1.0, 2.8], "bonds_at_the_saddle": "C–C 2.11 Å", "log10_prefactor": 12.9}, {"step": "CCHCC* + H* → CHCCHC*", "times": "17/2", "rev-vdW-DF2": [-0.35, 0.7, 5.6, 6.9, 7.8], "r²SCAN+rVV10": [-0.25, 0.77, 4.8, 6.2, 7.3], "optB88-vdW": [-0.39, 0.7, 5.6, 6.9, 7.8], "RPBE": [-0.42, 0.69, 5.7, 7.0, 7.9], "bonds_at_the_saddle": "C–H 1.51 Å", "log10_prefactor": 13.0}]}]}, "competing_reactions": {"fastest_steps_of_each_reactant_and_ligand": {"Ir(MeCp)(cod)*": [{"step": "Ir(MeCp)(cod)* → Ir(cod)* + (MeCp)*", "values": "as above"}, {"step": "Ir(MeCp)(cod)* + H* → Ir(cod)* + MeCpH*", "note": "Its top isn't a converged saddle, but is held where a learned potential's was.", "rev-vdW-DF2": [-3.34, 0.08, 11.2, 11.3, 11.4], "r²SCAN+rVV10": [-3.5, 0.03, 11.8, 11.7, 11.7], "optB88-vdW": [-3.34, 0.14, 10.6, 10.8, 10.9], "RPBE": [-2.68, 0.18, 10.2, 10.4, 10.6], "log10_prefactor": 12.0}, {"step": "Ir(MeCp)(cod)* → Ir(cyclo[CCH2CH2CHCHCH2CH2CH])(MeCp)* + H*", "rev-vdW-DF2": [-3.46, 0.65, 8.1, 9.0, 9.6], "r²SCAN+rVV10": [-3.86, 0.58, 8.7, 9.5, 10.1], "optB88-vdW": [-3.24, 0.67, 7.9, 8.8, 9.5], "RPBE": [-2.0, 0.94, 5.0, 6.4, 7.5], "bonds_at_the_saddle": "C–H 1.56 Å", "log10_prefactor": 14.7}, {"step": "Ir(MeCp)(cod)* → Ir(MeCp)(cod)(g)", "rev-vdW-DF2": [1.7, 1.7, 0.1, 3.2, 5.3], "r²SCAN+rVV10": [2.11, 2.11, -4.2, -0.4, 2.3], "optB88-vdW": [1.71, 1.71, 0.0, 3.1, 5.2], "RPBE": [-0.1, 0.0, 13.0, 13.1, 13.1], "log10_prefactor": 18.1}], "CH3OH*": [{"step": "CH3OH* → CH3OH(g)", "rev-vdW-DF2": [0.76, 0.76, 8.8, 10.0, 10.9], "r²SCAN+rVV10": [0.93, 0.93, 6.9, 8.5, 9.5], "optB88-vdW": [0.78, 0.78, 8.5, 9.8, 10.7], "RPBE": [0.13, 0.13, 13.0, 13.1, 13.1], "log10_prefactor": 16.7}, {"step": "CH3OH* → CH3O* + H*", "values": "as above"}, {"step": "CH3OH* → CH2OH* + H*", "rev-vdW-DF2": [-0.49, 0.53, 7.7, 8.4, 8.9], "r²SCAN+rVV10": [-0.62, 0.48, 8.2, 8.8, 9.3], "optB88-vdW": [-0.41, 0.63, 6.6, 7.5, 8.1], "RPBE": [-0.27, 0.72, 5.6, 6.7, 7.5], "bonds_at_the_saddle": "C–H 1.38 Å", "log10_prefactor": 13.1}], "(MeCp)*": [{"step": "(MeCp)* → cyclo[C(CH2)CHCHCHCH]* + H*", "values": "as above"}], "cod*": [{"step": "cod* → cyclo[CH2CH2CHCHCH2CHCHCH]* + H*", "rev-vdW-DF2": [-0.71, 0.35, 9.4, 10.0, 10.4], "r²SCAN+rVV10": [-0.87, 0.33, 9.7, 10.2, 10.6], "optB88-vdW": [-0.64, 0.4, 8.9, 9.6, 10.0], "RPBE": [-0.58, 0.43, 8.6, 9.3, 9.8], "bonds_at_the_saddle": "C–H 1.18 Å", "log10_prefactor": 13.1}, {"step": "cod* → cyclo[CCH2CH2CHCHCH2CH2CH]* + H*", "rev-vdW-DF2": [-0.25, 0.53, 9.2, 9.9, 10.5], "r²SCAN+rVV10": [-0.43, 0.51, 9.4, 10.1, 10.6], "optB88-vdW": [-0.1, 0.6, 8.5, 9.3, 9.9], "RPBE": [-0.06, 0.6, 8.5, 9.4, 10.0], "bonds_at_the_saddle": "C–H 1.51 Å", "log10_prefactor": 14.6}, {"step": "cod* → cod(g)", "rev-vdW-DF2": [2.84, 2.84, -11.4, -6.1, -2.4], "r²SCAN+rVV10": [3.3, 3.3, -16.3, -10.1, -5.8], "optB88-vdW": [2.72, 2.72, -10.1, -5.0, -1.5], "RPBE": [0.82, 0.82, 10.1, 11.7, 12.7], "log10_prefactor": 18.9}]}, "the_precursor_alone": {"about": "One dose and purge of the precursor on the clean face at 400 °C, in rev-vdW-DF2's simulation.", "gases_given_off_less_taken_up_per_nm2": {"H2(g)": 8.7, "Ir(MeCp)(cod)(g)": -1.2}, "left_on_each_nm2": {"CCHCC*": 1.9, "C*": 1.6, "CCHCHCCCHCHC*": 0.86, "CCHCHCC*": 0.16}, "one_of_its_routes": "Ir(MeCp)(cod)(g) → Ir(s) + CCHCHCCCHCHC* + 3/2 CCHCC* + 27/4 H2(g)", "steps": [{"step": "Ir(MeCp)(cod)(g) → Ir(MeCp)(cod)*", "values": "as above"}, {"step": "Ir(MeCp)(cod)* → Ir(cod)* + (MeCp)*", "values": "as above"}, {"step": "Ir(cod)* → Ir(cyclo[CCH2CH2CHCHCH2CH2CH])* + H*", "values": "as above"}, {"step": "Ir(cyclo[CCH2CH2CHCHCH2CH2CH])* → Ir* + cyclo[CCH2CH2CHCHCH2CH2CH]*", "values": "as above"}, {"step": "cyclo[CCH2CH2CHCHCH2CH2CH]* → cyclo[CCCH2CH2CHCHCH2CH2]* + H*", "values": "as above"}, {"step": "cyclo[CCCH2CH2CHCHCH2CH2]* → cyclo[CCCH2CH2CCHCH2CH2]* + H*", "values": "as above"}, {"step": "cyclo[CCCH2CH2CCHCH2CH2]* → cyclo[CCCH2CH2CCCH2CH2]* + H*", "values": "as above"}, {"step": "cyclo[CCCH2CH2CCCH2CH2]* → cyclo[CCCH2CH2CCCH2CH]* + H*", "values": "as above"}, {"step": "cyclo[CCCH2CH2CCCH2CH]* → cyclo[CCCH2CH2CCCHCH]* + H*", "values": "as above"}, {"step": "cyclo[CCCH2CH2CCCHCH]* → cyclo[CCCH2CHCCCHCH]* + H*", "values": "as above"}, {"step": "cyclo[CCCH2CHCCCHCH]* → CCH2CHCCCHCHC*", "values": "as above"}, {"step": "CCH2CHCCCHCHC* → CCHCHCCCHCHC* + H*", "values": "as above"}, {"step": "(MeCp)* → cyclo[C(CH2)CHCHCHCH]* + H*", "values": "as above"}, {"step": "cyclo[C(CH2)CHCHCHCH]* → cyclo[C(CH)CHCHCHCH]* + H*", "values": "as above"}, {"step": "cyclo[C(CH)CHCHCHCH]* → CHCHCHCHCCH*", "values": "as above"}, {"step": "CHCHCHCHCCH* → CHCHCCHCCH* + H*", "values": "as above"}, {"step": "CHCHCCHCCH* → CHCHCCHCC* + H*", "values": "as above"}, {"step": "CHCHCCHCC* → CCHCC* + C2H2*", "values": "as above"}, {"step": "C2H2* → CHC* + H*", "rev-vdW-DF2": [0.21, 0.94, 4.5, 6.1, 7.2], "r²SCAN+rVV10": [0.11, 0.92, 4.7, 6.2, 7.3], "optB88-vdW": [0.27, 1.0, 3.9, 5.6, 6.8], "RPBE": [0.26, 0.98, 4.1, 5.7, 6.9], "bonds_at_the_saddle": "C–H 1.47 Å", "log10_prefactor": 14.3}, {"step": "CHC* → C2* + H*", "times": "1/2", "rev-vdW-DF2": [0.73, 1.34, 0.0, 2.3, 3.9], "r²SCAN+rVV10": [0.7, 1.37, -0.4, 2.0, 3.7], "optB88-vdW": [0.73, 1.35, -0.1, 2.2, 3.9], "RPBE": [0.8, 1.4, -0.7, 1.7, 3.4], "bonds_at_the_saddle": "C–H 1.58 Å", "log10_prefactor": 14.1}, {"step": "CHC* + C2* → CCHCC*", "times": "1/2", "values": "as above"}, {"step": "2 H* → H2*, with no saddle by assumption", "times": "27/4", "note": "Many starts of H2* fell apart as they relaxed on the learned potential PET-MAD, so the simulation lets it split and rejoin with no saddle, beside any path that has one. DFT didn't test that.", "reaction_energy_eV": {"rev-vdW-DF2": 1.24, "r²SCAN+rVV10": 1.51, "optB88-vdW": 1.13, "RPBE": 1.04}}, {"step": "H2* → H2(g)", "times": "27/4", "rev-vdW-DF2": [0.05, 0.05, 11.7, 11.6, 11.6], "r²SCAN+rVV10": [0.07, 0.07, 11.5, 11.5, 11.4], "optB88-vdW": [0.06, 0.06, 11.5, 11.5, 11.5], "RPBE": [-0.03, 0.0, 12.6, 12.3, 12.2], "log10_prefactor": 12.1}, {"step": "Ir* → Ir(s)", "values": "as above"}]}, "by_thermodynamics": {"about": "Each reactant's most favourable overall reaction by itself or with the film, whatever its rate, among the calculated solids and this network's gases, by rev-vdW-DF2's free energy at 300 °C.", "Ir(MeCp)(cod)": {"reaction": "Ir(MeCp)(cod)(g) → Ir(s) + 37/4 C(s) + 19/4 CH4(g)", "electronic energy, and free energy at 200, 300 and 400 °C with each gas at 1 bar, in eV": {"rev-vdW-DF2": [-5.68, -8.34, -8.84, -9.31], "r²SCAN+rVV10": [-5.86, -8.53, -9.02, -9.5], "optB88-vdW": [-5.87, -8.53, -9.03, -9.5], "RPBE": [-5.0, -7.67, -8.16, -8.64]}, "agreement": "The functionals agree on the sign at 300 °C, where they differ by up to 0.87 eV, or 10% of its mean size."}, "CH3OH": {"reaction": "CH3OH(g) → 1/4 CO2(g) + 3/4 CH4(g) + 1/2 H2O(g)", "electronic energy, and free energy at 200, 300 and 400 °C with each gas at 1 bar, in eV": {"rev-vdW-DF2": [-0.68, -0.99, -1.04, -1.09], "r²SCAN+rVV10": [-0.7, -1.01, -1.06, -1.11], "optB88-vdW": [-0.68, -0.99, -1.04, -1.1], "RPBE": [-0.78, -1.09, -1.15, -1.2]}, "agreement": "The functionals agree on the sign at 300 °C, where they differ by up to 0.11 eV, or 10% of its mean size."}}, "decomposition_in_the_gas": {"method": "Single points in Gaussian bases in our DFT code, on PBE0-D3(BJ) structures, for the single steps that a search with the learned potential OrbMol-v2 found likeliest. Saddles have transition-state theory's rates, and bonds that break without one a ceiling, from rejoining at every collision. The rates are for 10 Pa of the vapour in 100 Pa of N2, and are forward ones alone, so less is lost where the products rejoin. Surfaces, chains and routes of several steps aren't counted, and can be far faster. Against 5 measured rates of silanes' and aluminium alkyls' eliminations at high pressure, the rates were off by a mean factor of 18.1 in ωB97M-V, 19.8 in PBE0-D3(BJ) and 86.0 in r²SCAN-D4. As free-energy barriers, in ωB97M-V, 8 differences between them of over 0.2 eV (0.68 on average) were 29% off, and 100% had the right sign. So ωB97M-V missed our pass mark (tenfold, with differences under 50% off and 85% right in sign). No transition metal's rate was checked, nor the slowing at low pressure. These rates aren't in the simulation.", "Ir(MeCp)(cod)": {"fastest_at_400_°C": "Ir(MeCp)(cod) → Ir(cyclo[CH2CH2CHCHCH2CHCHCH])(MeCp) + H", "doubts": ["A cyclic diene can pass its hydrogens to the metal and on to another ligand, or lose them as H2, in several steps, which the total lacks."], "log10 of a ceiling on the calculated channels' forward rate per second at 200, 300 and 400 °C": {"ωB97M-V": [-23.8, -17.2, -12.4], "PBE0-D3(BJ)": [-21.4, -15.3, -10.9], "r²SCAN-D4": [-20.0, -14.2, -10.0], "ωB97M(2)": [-23.6, -16.8, -12.2]}}, "CH3OH": {"fastest_at_400_°C": "CH3OH → CH3 + OH", "log10 of a ceiling on the calculated channels' forward rate per second at 200, 300 and 400 °C": {"ωB97M-V": [-27.2, -20.1, -15.0], "PBE0-D3(BJ)": [-26.3, -19.3, -14.4], "r²SCAN-D4": [-24.5, -17.9, -13.2], "ωB97M(2)": [-27.5, -20.3, -15.2], "CCSD(T)": [-26.8, -19.7, -14.8]}}}}, "simulated_growth": {"about": "Simulated every 25 °C. Growth is the metal's atoms a nm² in the last cycle, and counts from 0.15. It's unlimited, as in chemical vapour deposition, if it's over 30 or if a dose of the precursor by itself still deposits over a quarter as much after 200 to 1,900 s of it, on the shared steps, which lack any traps or routes that this cycle's add. That deposit may then still be changing, by tenfold or more. What one reactant deposits otherwise is named at about that share, and etching is a net loss of the metal. Such rates assume an endless supply of gas. Self-limited growth needn't be saturated, since the cycle may clear the residues that stop a reactant by itself. A window is where growth is self-limited, the metal's share of the deposit is within 9 at.% of the film's, the precursor doesn't go on depositing with its residues, and no foreign solid is named. One is named only if it's favoured at the end of every dose (in unlimited growth, of the precursor's), among the elements and the incomplete set of compounds, nearly all binary, that were calculated. The face also has to hold over one atom a nm² of each of its foreign elements, even if only in whole ligands, so a solid may be favoured within a window too. Of several, the one that gains most for each of its atoms is named, though another may be more stable. All four functionals put every checked deposition from a halide, a carbonyl or RuO4 too far uphill, by about half of its enthalpy's mean size, so a lack of growth, or etching, may be false even where they agree.", "doubt": "The precursor's carbon has no sink in the model's main runs, so any that stays shuts the face, and limits the growth by assumption. A lack of deposition by the precursor alone, or a window's upper end, is therefore no sign that it's stable. In the other limit, if its carbon can also become graphite with no barrier, which may be too easy, the precursor alone first goes on depositing at 325 °C in rev-vdW-DF2. Only bare C atoms and chains become graphite, so any other fragments can jam the face, and delay that by over 100 K.", "rev-vdW-DF2": {"outcomes": {"50 to 650 °C": "no growth of Ir, with solid C favoured"}, "°C": [100, 150, 200, 250, 300, 350, 400], "Ir in a cycle": [0, 0, 0, 0, 0, 0, 0], "Ir from the precursor alone, with no sink for its carbon": [0, 0, 0, 0, 0, 0, 0], "Ir from the precursor alone, if its residues can form solids, and its carbon graphite, with no barrier": [0, 0, 0, 0, 0.0065, 4.0, 73], "C left in broken ligands by its first dose": [20, 22, 22, 21, 21, 20, 17], "at_400_°C_where_the_cycles_give_no_growth": {"left_on_each_nm2": {"CCHCC*": 3.2, "CCHCHCCCHCHC*": 0.56, "C*": 0.4}}}, "r²SCAN+rVV10": {"outcomes": {"50 to 650 °C": "no growth of Ir, with solid C favoured"}, "°C": [100, 150, 200, 250, 300, 350, 400], "Ir in a cycle": [0, 0, 0, 0, 0, 0, 0], "Ir from the precursor alone, with no sink for its carbon": [0, 0, 0, 0, 0, 0, 0], "Ir from the precursor alone, if its residues can form solids, and its carbon graphite, with no barrier": [0, 0, 0, 0, 0, 1.8, 2.1], "C left in broken ligands by its first dose": [22, 24, 23, 23, 22, 21, 20], "at_400_°C_where_the_cycles_give_no_growth": {"left_on_each_nm2": {"CCHCC*": 2.3, "CCHCHCCCHCHC*": 1.3, "C*": 0.18, "CCHCHCC*": 0.096}, "most_limiting_step": "The face is still slowly filling with C, of which the doses remove less than they bring."}}, "optB88-vdW": {"outcomes": {"50 to 650 °C": "no growth of Ir, with solid C favoured"}, "°C": [100, 150, 200, 250, 300, 350, 400], "Ir in a cycle": [0, 0, 0, 0, 0, 0, 0], "Ir from the precursor alone, with no sink for its carbon": [0, 0, 0, 0, 0, 0, 0], "Ir from the precursor alone, if its residues can form solids, and its carbon graphite, with no barrier": [0, 0, 0, 0, 0.0058, 2.1, 38], "C left in broken ligands by its first dose": [18, 21, 21, 21, 21, 20, 20], "at_400_°C_where_the_cycles_give_no_growth": {"left_on_each_nm2": {"CCHCC*": 2.0, "CCHCHCCCHCHC*": 1.6, "C*": 0.21}, "most_limiting_step": "None was found within a few cycles, but making C2H2* → C2H2(g) ten times faster both ways helps later. Over the last 20 of 200 more cycles the mean growth is 0.00027 with that haste, and 4.8e-05 without. No other step was followed so long."}}, "RPBE": {"outcomes": {"50 to 550 °C": "no growth of Ir", "575 to 650 °C": "no growth of Ir, with solid C favoured"}, "°C": [100, 150, 200, 250, 300, 350, 400], "Ir in a cycle": [0, 0, 0, 0, 0, 0, 0], "Ir from the precursor alone, with no sink for its carbon": [0, 0, 0, 0, 0, 0, 0], "Ir from the precursor alone, if its residues can form solids, and its carbon graphite, with no barrier": [0, 0, 0, 0, 0, 0, 0], "still_changing_in_the_last_cycle": "575 to 600 °C", "C left in broken ligands by its first dose": [0, 0, 0, 0.0079, 0.014, 0.024, 0.038], "at_400_°C_where_the_cycles_give_no_growth": {"left_on_each_nm2": {"C*": 2.1}, "most_limiting_step": "The face is still slowly filling with C, of which the doses remove less than they bring."}}, "rev-vdW-DF2, if every adsorbate crowds every other": {"50 to 650 °C": "no growth of Ir, with solid C favoured"}}, "one_simulated_cycle": {"about": "Cycle 100 of rev-vdW-DF2's simulation at 400 °C, on each nm². Only the largest amounts are given.", "doses": [{"dose": "Ir(MeCp)(cod)", "gases_given_off_less_taken_up": {}, "left_after_its_purge": {"CCHCC*": 3.2, "CCHCHCCCHCHC*": 0.56, "C*": 0.4}}, {"dose": "CH3OH", "gases_given_off_less_taken_up": {"H2(g)": 0.14, "CH3OH(g)": -0.11, "HCHO(g)": 0.079, "CO(g)": 0.031}, "left_after_its_purge": {"CCHCC*": 3.2, "CCHCHCCCHCHC*": 0.56, "C*": 0.4}}]}, "simulated_window_up_to_400_°C": {"rev-vdW-DF2": "none", "r²SCAN+rVV10": "none", "optB88-vdW": "none", "RPBE": "none", "agreement": "No functional has one.", "rev-vdW-DF2, if every adsorbate crowds every other": "none", "rev-vdW-DF2, if the steps whose tops weren't found have no barrier": "none"}}